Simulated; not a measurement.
{"formula": "Bi2Se3", "space_group": "P2_1/m", "property": "Seebeck coefficient against doping and temperature", "of": {"carriers": "electrons"}, "method": {"name": "Boltzmann equation at a constant relaxation time, on HSE06's bands with spin–orbit coupling, as our own script fitted them to its levels and r²SCAN's", "program": "The DFT code and BoltzTraP2 26.3.1", "known_error": "In our tests on 16 doped crystals with gaps under 1 eV in r²SCAN, it missed 66 measured coefficients by 20 μV/K in the median, and nine in ten by under 70. Our checks add no k-points between the lines that a note describes, so a value can occasionally be off by several times what they show, above all where many bands cross near an edge, as in a supercell."}, "notes": ["The undoped values hang on the gap, and the coefficient above all on the assumption that electrons and holes have the same relaxation time. At 300 K they hold only for a perfect crystal, since a real one's defects can outnumber so few carriers.", "Each mass is that of one parabolic band with as many electrons and the same conductivity or Seebeck coefficient. Those are of the electrons alone, and count the undoped crystal's own among them.", "The values without an axis are for grains of all orientations side by side. In so low a symmetry the axes are the conductivity's principal ones, which are found anew at each doping and temperature.", "While one sign of carrier conducts, the coefficient depends on how the relaxation time changes with energy, and not on its length. The second set of values has scattering in proportion to the density of states, which in doped crystals missed measurements by more, nearly always falling short, and sometimes had the wrong sign.", "Doping only moves the Fermi level in the static crystal's bands, which is crude at 10²¹ per cm³. Phonon drag and polarons are left out, and whether the crystal can be so doped or so heated isn't calculated.", "The remaining notes are on the crystal's structure and ground state.", "The ground state's two gaps alone don't show whether spin–orbit coupling has inverted the bands.", "Without spin–orbit coupling, the gap in r²SCAN+rVV10 of a compound of Pb, Bi or Po can be far wider than the real one, as it is in PbTe and Bi₂Te₃.", "With spin–orbit coupling a gap in r²SCAN+rVV10 is usually too narrow, unless the bands are inverted, so it needn't be nearer the real one than the gap without."], "structure": {"cell": {"a": 7.186, "b": 4.129, "c": 10.518, "beta": 99.43}, "sites": [["Bi", "2e", 0.1417, 0.25, 0.1412], ["Bi", "2e", 0.2668, 0.25, 0.5168], ["Se", "2e", 0.5306, 0.25, 0.3313], ["Se", "2e", 0.7614, 0.25, 0.0248], ["Se", "2e", 0.9483, 0.25, 0.6626]], "relaxed_in": "r²SCAN+rVV10", "starting_structure": "a calculated one from the Open Quantum Materials Database"}, "values": {"net_doping_per_cm3": [1e+18, 1e+19, 1e+20, 1e+21], "seebeck_coefficient_microvolt_per_K": {"300 K": [-301, -152, -95, -7], "600 K": [-463, -291, -149, -27], "900 K": [-253, -339, -189, -52]}, "seebeck_coefficient_with_scattering_by_density_of_states_microvolt_per_K": {"300 K": [-226, -60, 4, 36], "600 K": [-337, -152, -27, 30], "900 K": [-314, -224, -71, 15]}, "seebeck_coefficient_by_axis_microvolt_per_K": {"best conducting": {"300 K": [-311, -169, -108, -2], "600 K": [-490, -315, -163, -14], "900 K": [-311, -360, -199, -34]}, "second": {"300 K": [-291, -131, -63, -31], "600 K": [-416, -245, -110, -79], "900 K": [-106, -283, -156, -114]}, "third": {"300 K": [-291, -145, -83, -6], "600 K": [-451, -278, -135, -29], "900 K": [-263, -333, -186, -57]}}, "conductivity_over_relaxation_time_1e18_per_ohm_m_s": {"300 K": [0.14, 1.2, 8.2, 30], "600 K": [0.098, 0.9, 7.0, 30], "900 K": [0.26, 0.74, 5.9, 29]}, "conductivity_over_relaxation_time_by_axis_1e18_per_ohm_m_s": {"best conducting": {"300 K": [0.19, 1.8, 15, 68], "600 K": [0.16, 1.5, 14, 64], "900 K": [0.46, 1.4, 12, 59]}, "second": {"300 K": [0.13, 1.1, 5.0, 13], "600 K": [0.078, 0.68, 4.0, 15], "900 K": [0.19, 0.47, 3.2, 16]}, "third": {"300 K": [0.079, 0.66, 4.2, 10], "600 K": [0.052, 0.47, 3.4, 11], "900 K": [0.13, 0.37, 2.8, 11]}}, "undoped_seebeck_coefficient_microvolt_per_K": {"300 K": -647, "600 K": -309, "900 K": -193}, "undoped_seebeck_coefficient_with_scattering_by_density_of_states_microvolt_per_K": {"300 K": -1006, "600 K": -490, "900 K": -324}, "undoped_seebeck_coefficient_by_axis_microvolt_per_K": {"best conducting": {"300 K": -623, "600 K": -360, "900 K": -263}, "second": {"300 K": -582, "600 K": -182, "900 K": -27}, "third": {"300 K": -834, "600 K": -366, "900 K": -209}}, "undoped_conductivity_over_relaxation_time_1e18_per_ohm_m_s": {"300 K": 1.6e-05, "600 K": 0.018, "900 K": 0.23}, "undoped_conductivity_over_relaxation_time_by_axis_1e18_per_ohm_m_s": {"best conducting": {"300 K": 2.3e-05, "600 K": 0.029, "900 K": 0.41}, "second": {"300 K": 1.7e-05, "600 K": 0.016, "900 K": 0.18}, "third": {"300 K": 8.7e-06, "600 K": 0.0089, "900 K": 0.11}}, "undoped_carriers_of_each_sign_per_cm3": {"300 K": 96000000000000.0, "600 K": 1.4e+17, "900 K": 2.5e+18}, "fermi_level_above_the_conduction_band_bottom_eV": {"300 K": [-0.02, 0.07, 0.18, 0.47], "600 K": [-0.12, 0.0, 0.15, 0.45], "900 K": [-0.19, -0.09, 0.11, 0.42]}, "conductivity_mass_in_electron_masses": {"300 K": [0.21, 0.24, 0.35, 0.93], "600 K": [0.3, 0.31, 0.4, 0.94], "900 K": [0.4, 0.41, 0.48, 0.98]}, "seebeck_mass_in_electron_masses": {"300 K": [0.22, 0.29, 0.73, null], "600 K": [0.43, 0.47, 0.65, 0.44], "900 K": [0.56, 0.57, 0.63, 0.58]}, "highest_power_factor_over_relaxation_time_1e10_W_per_m_K2_s": {"300 K": 7.3, "600 K": 16, "900 K": 22}, "doping_at_that_power_factor_per_cm3": {"300 K": 9e+19, "600 K": 1e+20, "900 K": 1e+20}, "seebeck_coefficient_at_that_power_factor_microvolt_per_K": {"300 K": -98, "600 K": -144, "900 K": -168}, "with_a_coefficient_of_at_least_100_microvolt_per_K": {"highest_power_factor_over_relaxation_time_1e10_W_per_m_K2_s": {"300 K": 7.3}, "doping_at_that_power_factor_per_cm3": {"300 K": 9e+19}, "seebeck_coefficient_at_that_power_factor_microvolt_per_K": {"300 K": -101}}, "gap_of_these_bands_eV": 0.62}, "ground_state": {"method": "r²SCAN+rVV10", "program": "dft", "energy_above_hull_meV_per_atom": 36, "magnetic_order": "none"}, "notes_on_the_results": {"notes": ["The bands are r²SCAN's, corrected by a fit to HSE06's own levels at 38 k-points. Near the edges the fit misses a point that is left out of it by about 3 meV, on average.", "The bands have a gap of 0.62 eV, against a gap of 0.47 eV in r²SCAN with spin–orbit coupling. HSE06 was made self-consistent on a thin k-mesh, which can widen a narrow gap by about 0.05 eV.", "Within 0.3 eV of their bottom, the conduction bands have minima at Γ (one valley) and at the zone-boundary point k = (0.5, 0, −0.5) (one valley, 0.14 eV higher). Here k is in the reciprocal axes of the conventional cell. Valleys with a barrier of under 15 meV between them count as one. Where two bands cross, the interpolation can make the crossing look like a valley.", "The sums count the calculated bands' states within 1.2 eV of the band edges, with BoltzTraP2's limit on the Fermi function's argument (fd._FD_XMAX) set to 60. For the second set, our script finds the mean squared velocity at each energy in bins of 0.005 meV, on up to eight randomly shifted k-meshes.", "BoltzTraP2 interpolated the bands from 1,130 k-points that symmetry leaves distinct, and misses further points near the edges by about 1 meV. The crystal's lattice planes lie up to 10.4 Å apart, so each k-point near a band edge was put on a line of 12 across the zone, at right angles to those planes. As a check, the sums were repeated with lines of half as many, and with a Fourier series that is smoother from one line to the next, each time with other random shifts. That changes the given tables of Seebeck coefficients and conductivities by 1% or less, with a coefficient's size taken as at least 86 μV/K and at most 500. A Seebeck mass is also null where the coefficient is under 10 μV/K in size.", "The undoped crystal's own electrons and holes change the coefficient by 10 μV/K or more up to 10¹⁸ per cm³ at 600 K and up to 10¹⁹ at 900 K, and the second set's often at heavier doping and lower temperature too. Those values hang on the gap, and on giving electrons and holes the same relaxation time.", "The highest power factor is sought among the dopings of 10¹⁷ to 10²¹ per cm³ that give the coefficient the carriers' own sign, and leave the Fermi level within 0.5 eV of the gap. At 300 K its coefficient is under 100 μV/K in size, so the carriers' own conduction of heat would leave a poor thermoelectric.", "The remaining notes are on the crystal's structure and ground state.", "The crystal lies 36 meV per atom above another structure of this formula, a measured one (COD 9011965) in space group R-3m."]}, "run_times": {"this_property": ["r²SCAN single point, 2 runs (10 atoms): 13 s (36 k-points) and 19 s (144 k-points) on 4 vCPUs (AMD EPYC).", "r²SCAN single point with band energies (10 atoms, 36 k-points, bands at 89 k-points): 12 s on 16 vCPUs (AMD EPYC).", "r²SCAN single point with band energies (10 atoms, 36 k-points, bands at 36 k-points): 18 s on 4 vCPUs (AMD EPYC).", "r²SCAN+SOC single point with band energies, 11 runs (10 atoms, 36 k-points): from 11 s (bands at 8 k-points) to 79 s (bands at 72 k-points) on 16 vCPUs (Intel Xeon), summing to 6.9 min.", "Gaussian-process model of a hybrid's correction to the bands, 3 runs: 1 to 5 s each on 4 vCPUs (AMD EPYC), summing to 8 s.", "HSE06+SOC single point with band energies, 3 runs (10 atoms, 18 k-points, light settings): from 69 s to 1.9 min (both of those: bands at 9 k-points) on 32 vCPUs, summing to 4.7 min.", "r²SCAN+SOC single point with band energies, 7 runs (10 atoms, 36 k-points): from 38 s to 81 s (both of those: bands at 94 k-points) on 16 vCPUs (Intel Xeon), summing to 6.2 min.", "BoltzTraP2, band interpolation and Boltzmann transport, 3 runs (10 atoms, 9 bands): from 32 s to 54 s (both of those: 1,130 irreducible k-points) on 4 vCPUs (AMD EPYC), summing to 2.1 min.", "BoltzTraP2, band interpolation and search for valleys (10 atoms, 9 bands, 479 irreducible k-points): 16 s on 4 vCPUs (AMD EPYC).", "Together these used 6.2 vCPU-hours."]}}